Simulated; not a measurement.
{"formula": "NdIr2", "space_group": "Fd-3m", "property": "plasma frequency and Fermi velocity", "method": {"name": "r²SCAN", "program": "Our DFT code and BoltzTraP2 26.3.1", "known_error": "In our tests on 28 metals, its plasma frequencies missed the measured ones by 13% in the median and were mostly too high, most of all in the magnets Fe and FeSn, at 1.7 and 2.6 times the measured."}, "notes": ["BoltzTraP2 interpolated the bands from 1059 irreducible k-points. The sums over the Fermi surface are at 300 K, without spin–orbit coupling. The plasma frequency is Drude's, unscreened. All electrons are taken to have one mean free path λ, which isn't calculated. Correlations that make electrons heavier are left out.", "The remaining notes are on the crystal's structure and ground state.", "Nd is calculated as trivalent, with its 4f electrons held in the core, so their moment and levels are left out. Its PAW file is pslibrary's, regenerated with an added f projector that was set by agreement with VASP.", "The ground state's values with spin–orbit coupling are our DFT code's without it, plus the changes that VASP finds in r²SCAN, since our DFT code can't add it with our PAW files that hold 4f electrons in the core."], "values": {"plasma_frequency_eV": 2.41, "rms_fermi_velocity_1e5_m_per_s": 3.33, "resistivity_times_mean_free_path_1e-16_ohm_m2": 30.7}, "structure": {"origin_choice": 2, "cell": {"a": 7.648}, "sites": [["Nd", "8a", 0.125, 0.125, 0.125], ["Ir", "16d", 0.5, 0.5, 0.5]], "relaxed_in": "r²SCAN", "starting_structure": "a measured one from the Crystallography Open Database"}, "ground_state": {"method": "r²SCAN", "program": "our DFT code", "energy_above_hull_meV_per_atom": 0, "magnetic_order_without_4f_moments": "none"}, "notes_on_the_results": {"notes": ["On their own k-mesh, these sums have 0.37 states per eV and atom at the Fermi level.", "The remaining notes are on the crystal's structure and ground state.", "Spin–orbit coupling takes the ground state's density of states at the Fermi level from 0.40 to 0.54 per eV per atom."]}, "run_times": {"this_property": ["Our DFT code, r²SCAN single point with band energies, 7 runs (6 atoms, 432 k-points): from 9 s (bands at 35 k-points) to 19 s (bands at 320 k-points) on 4 vCPUs (AMD EPYC), summing to 1.8 min.", "Our DFT code, r²SCAN single point with band energies, 2 runs (6 atoms, 432 k-points): 10 s (bands at 413 k-points) and 13 s (bands at 1,059 k-points) on 16 vCPUs (AMD EPYC).", "BoltzTraP2, band interpolation and Boltzmann transport, 5 runs (6 atoms): from 4 s (5 bands, 35 irreducible k-points) to 19 s (6 bands, 1,059 irreducible k-points) on 4 vCPUs (AMD EPYC), summing to 38 s.", "Together these used 16 vCPU-minutes."]}}